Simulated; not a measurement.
{"title": "Diffusion of Ga through CsCl-type RuSi, by Si vacancies", "series": ["Ga in silicides, on a non-metal's site", "Guests in CsCl-type RuSi, on the Si site"], "method": "Plane-wave PAW DFT in our DFT code, in a neutral periodic cell of the ideal crystal, of fixed size, at 0 K, with no zero-point energy or spin–orbit coupling. The learned potential PET-OMat-S 1.0 proposed starting structures, and gives none of the values. r²SCAN relaxed them with quicker settings: a 2×2×2 k-mesh, a smearing of 0.2 eV, coarser grids, larger cores for a host's late metals, and plane waves that fade out around 390 eV. r²SCAN's energies are single points at those structures, on a 6×6×6 mesh (interpolated from a coarser one) with that cutoff at 450 eV and a search for lower electronic and magnetic states, and are extrapolated from a smearing of 0.1 eV to none. PBEsol, RPBE and optB86b-vdW gave single points on the coarse mesh, with spin only where r²SCAN has moments and with those structures stretched to each one's own lattice, and take r²SCAN's correction for the mesh.", "search": "The potential found 11 forms and tried 27 paths between them. r²SCAN then made 11 relaxations, screened the saddles that could matter by single points, and made 2 climbing-image elastic bands, from bent starts. No saddle's vibrations were calculated. The search allows one vacancy, within 5.3 Å of the guest, and at most one host atom on a wrong site, so it leaves out clusters of vacancies. This is diffusion through the perfect lattice, while in a real film grain boundaries are often much faster.", "definitions": "The migration barrier is the highest saddle of the lowest path found on which the guest can travel without end, over the defect's lowest form. The pair has to travel as a whole, so the vacancy must also get round the guest, or leave it and come back. A binding energy is positive where the two attract. The activation energies are the highest saddle over the lone guest on its site, with and without the cost of making the vacancy, and hold at low temperature while few guests are paired. But where a vacancy costs less than the binding energy, most guests on these sites are paired in equilibrium, so the one with equilibrium vacancies counts from the pair, and equals the migration barrier. Clusters aren't allowed for. A guest that prefers another sort of site has to pay that difference too. A removed host atom goes to a reservoir at either of two limits. Each is where the host meets that pure element (hexagonal close-packed Ru; diamond-cubic Si) or, if that comes first, where the other element's vacancies cost nothing. Each method has its own limits, which are named as in r²SCAN. These are outer bounds, which ignore antisites, the host's other compounds and any that the guest would form. A relaxation volume is by how much the defect would swell a free crystal, and directions are on the conventional cell's three axes.", "known_errors": "Against measurements, the main method's activation energies with equilibrium vacancies, taken at a pure element's chemical potential or midway between the two and not at these records' narrower limits, were 51% off on average (2.25 eV, and at worst 101% too high, for Mo in MoSi₂) for 10 cases in TiC, ZrC, NbC, NiAl, MoSi₂, TiSi₂, CoSi₂ and TiN, and 9 were too high. That misses our mark for the values. The other functionals erred alike. The cell's size and the search's limits explain a part. The rest, which wasn't tested, is probably that real samples are off stoichiometry, and diffuse by clusters of defects or along boundaries. So diffusion in a real film may be many decades faster. The barrier wasn't checked apart from the other terms. In tests, a final mesh 1.6 times as dense moved 9 barriers by 0.01 eV on average (0.4% of their size, and 0.03 eV at most), and 21 vacancies' formation energies by 0.03 eV on average (1.4% of their size, and 0.13 eV at most). Cells of twice the size moved 14 barriers by 0.09 eV on average (3.0% of their size, and 0.39 eV at most), and 12 vacancies' formation energies by 0.07 eV on average (2.3% of their size, and 0.29 eV at most). VASP in our DFT code's place moved 7 barriers by 0.01 eV on average (0.3% of their size, and 0.02 eV at most), and 4 vacancies' formation energies by 0.01 eV on average (0.3% of their size, and 0.02 eV at most). The search can miss a lower path or form. Of 53 routes that a test searched again, twice as hard and with other potentials, 4 ended with a saddle or a resting form over 0.1 eV lower, and 2 with one that much higher, by up to 23% of the barrier. Binding energies are less sure in proportion. The denser mesh moved 7 of them by 0.03 eV on average (9% of their size, and 0.06 eV at most), and the larger cells moved 10 by 0.04 eV (10%, and 0.14 eV at most).", "doubts": ["Some of these results are doubtful; see the notes after them."], "host": {"name": "CsCl-type RuSi", "structure": "CsCl type", "space_group": "Pm-3m (221)", "r²SCAN lattice constants, Å": [2.914, 2.914, 2.914], "r²SCAN bulk modulus, GPa": 279, "supercell": "108 sites, at least 12.36 Å from their images", "formation energy, eV per atom": {"r²SCAN": -0.65, "PBEsol": -0.71, "RPBE": -0.6, "optB86b-vdW": -0.59}, "r²SCAN mean Bader charges, e": {"Ru": -0.78, "Si": 0.78}, "r²SCAN chemical potentials, in eV from the pure elements'": {"Si-rich": {"Ru": -1.3, "Si": 0.0}}}, "values": {"migration barrier, eV": {"r²SCAN": 1.86, "PBEsol": 1.86, "RPBE": 1.64, "optB86b-vdW": 1.66}, "vacancy's formation energy, eV": {"against pure Si": {"PBEsol": 0.92, "RPBE": 0.47, "optB86b-vdW": 0.6}, "Ru-rich (where Si vacancies cost nothing)": {"r²SCAN": 0.0, "PBEsol": 0.0, "RPBE": 0.0, "optB86b-vdW": 0.0}, "Si-rich": {"PBEsol": 0.92, "RPBE": 0.47, "optB86b-vdW": 0.6}}, "activation energy with equilibrium vacancies, eV": {"Ru-rich (where Si vacancies cost nothing)": {"r²SCAN": 2.03, "PBEsol": 1.99, "RPBE": 1.75, "optB86b-vdW": 1.78}, "Si-rich": {"r²SCAN": 2.3, "PBEsol": 2.91, "RPBE": 2.22, "optB86b-vdW": 2.38}}, "binding energy of the lowest pair, eV": {"r²SCAN": -0.17, "PBEsol": -0.13, "RPBE": -0.11, "optB86b-vdW": -0.11}, "activation energy at a fixed concentration of vacancies, eV": {"r²SCAN": 2.03, "PBEsol": 1.99, "RPBE": 1.75, "optB86b-vdW": 1.78}, "r²SCAN binding energy of a pair 5.05 Å apart, partly with the quicker settings, eV": -0.22, "the path's highest hop that moves the guest": {"in which": "the guest moves 2.7 Å", "its top over the lowest pair, eV": {"r²SCAN": 1.86, "PBEsol": 1.85, "RPBE": 1.64, "optB86b-vdW": 1.66}}, "directions": "That barrier is for travel in all three dimensions."}, "rates": {"about": "Each is log₁₀ of a rate in s⁻¹, as ν exp(−E/kT) with that functional's energy. ν is 4.2 THz, the frequency in a sine-shaped well of the limiting hop's r²SCAN height, length and mass. That leaves out the entropy and the number of equivalent hops, which can add two or more decades, and an error of 0.1 eV is 0.75 decades at 400 °C.", "one pair's passages over the highest saddle": {"100 °C": {"r²SCAN": -12.6, "PBEsol": -12.5, "RPBE": -9.6, "optB86b-vdW": -9.8}, "400 °C": {"r²SCAN": -1.3, "PBEsol": -1.3, "RPBE": 0.3, "optB86b-vdW": 0.2}, "800 °C": {"r²SCAN": 3.9, "PBEsol": 3.9, "RPBE": 4.9, "optB86b-vdW": 4.8}}}, "the lowest form, in r²SCAN": {"form": "The guest is on a site of Si, 0.0 Å from its centre. Empty site: Si (4.1 Å from the guest).", "guest's nearest atoms' distances, Å": {"Ru": [2.55, 2.55, 2.57, 2.57, 2.57, 2.57, 2.57, 2.57], "Si": [2.89, 2.89, 2.9, 2.9, 2.91, 2.91]}, "guest's Bader charge, e": 0.66, "guest's Bader volume, Å³": 9.9, "guest's moment, μB": 0.0, "relaxation volume, Å³": -4.5, "atoms around the guest (x y z from it, Å)": "Ru 1.45 -1.52 1.45; Ru 1.45 1.52 1.45; Ru -1.49 1.48 -1.49; Ru -1.49 -1.48 -1.49; Ru -1.50 1.48 1.48; Ru -1.50 -1.48 1.48; Ru 1.48 -1.48 -1.50; Ru 1.48 1.48 -1.50; Si 0.02 2.89 0.02; Si 0.02 -2.89 0.02; Si 0.09 0.00 2.90; Si 2.90 0.00 0.10; Si 0.00 0.00 -2.91; Si -2.91 0.00 0.00"}, "the highest saddle, in r²SCAN": {"on a hop in which": "the guest moves 2.7 Å", "guest's nearest atoms' distances, Å": {"Ru": [2.29, 2.29, 2.29, 2.29]}, "guest's Bader charge, e": 0.58, "guest's Bader volume, Å³": 12.3, "guest's moment, μB": 0.0, "relaxation volume, Å³": 2.0, "atoms around the guest (x y z from it, Å)": "Ru -1.62 0.00 -1.62; Ru 1.62 0.00 -1.62; Ru 1.61 0.00 1.62; Ru -1.62 0.00 1.62; Si 2.87 1.47 0.00; Si 0.00 1.47 -2.87; Si 2.87 -1.47 0.00; Si 0.00 -1.47 -2.87; Si -2.87 1.47 0.00; Si -2.87 -1.47 0.00; Si 0.00 1.47 2.87; Si 0.00 -1.47 2.87"}, "path": {"about": "Energies here are r²SCAN's with the quicker settings, over form A, which is the lowest with the final ones. These hops can be repeated without end, and each round advances the guest by 2.06 Å along [1 0 -1] on average.", "forms": {"A": {"energy, eV": 0.0, "form": "The guest is on a site of Si, 0.0 Å from its centre. Empty site: Si (4.1 Å from the guest)."}, "B": {"energy, eV": 0.02, "form": "The guest is on a site of Si, 0.11 Å from its centre. Empty site: Si (2.8 Å from the guest)."}}, "hops": [{"from": "A", "to": "B", "in which": "an atom of Si moves 2.72 Å", "top, eV": 1.79}, {"from": "B", "to": "B", "in which": "the guest moves 2.7 Å", "top, eV": 1.89}, {"from": "B", "to": "A", "in which": "an atom of Si moves 2.72 Å", "top, eV": 1.79}]}, "notes_on_the_results": {"doubts": ["In r²SCAN the guest and a vacancy on the Si sites still repel by 0.22 eV when 5.05 Å apart. If that comes from the cell's size, that site's solution, binding and activation energies are off by up to as much."]}, "run_times": ["r²SCAN relaxation of the perfect supercell, in our DFT code (108 atoms): 90 s on 16 vCPUs (Intel Xeon).", "r²SCAN single points at the full cutoff, on the fine mesh with a search for lower electronic states, and on the coarse mesh, in our DFT code, 7 runs (107 to 108 atoms): 40 to 47 s each on one H100.", "single points in PBEsol, RPBE, optB86b-vdW, in our DFT code, 4 runs (107 to 108 atoms): 10 to 40 s each on one H100.", "relaxations of a reference crystal or molecule in each functional, in our DFT code, 8 runs (2 to 8 atoms): 6 to 183 s each on 8 vCPUs (AMD EPYC).", "a search for forms and paths with the learned potential PET-OMat-S 1.0, which only proposes structures (107 atoms): 309 s on 8 vCPUs (AMD EPYC).", "a stretch of the search for the lowest path, which is many r²SCAN relaxations and elastic bands, in our DFT code (107 atoms): 97 s on one H100.", "a search for single sites' forms with the learned potential PET-OMat-S 1.0, which only proposes structures, 2 runs (107 to 108 atoms): 53 to 144 s each on 4 vCPUs (AMD EPYC, Intel Xeon).", "r²SCAN relaxations of one site, in our DFT code, 2 runs (107 to 108 atoms): 63 to 81 s each on 8 vCPUs (AMD EPYC, Intel Xeon 6975P-C)."]}